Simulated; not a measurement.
{"formula": "Ta5S8", "space_group": "P312", "property": "electric field gradients and quadrupole couplings", "method": {"name": "r²SCAN+rVV10", "program": "dft", "known_error": "In our tests on 74 crystals, none a known magnet or with a U, 83 quadrupole couplings lay typically 10% from the measured ones, but small ones can be far off, and in four salts with nearly degenerate d orbitals Fe's Mössbauer splittings were mostly 1.6 to 3 times too large."}, "notes": ["The gradients are for atoms at rest. Vzz is the tensor's principal value of largest size. A coupling is the size of eQVzz/h, for the isotope's tabulated quadrupole moment Q (Stone, IAEA, INDC(NDS)-0833, 2021). A site's number counts its element's sites in the structure's order.", "Spin–orbit coupling is left out, which can move the gradients at and beside Ta. In our tests it moved some heavy elements' by next to nothing, and Bi's in Bi₂Se₃ by over half.", "The gradients are those of the magnetic state, whose order, uneven filling of the orbitals or slight distortion can give a site a gradient or an asymmetry that the structure's symmetry forbids. Where it makes a site's atoms differ, the largest is given. An NQR line leaves out the hyperfine field of that order, which would split it.", "The remaining notes are on the crystal's structure and ground state.", "The magnetic orders were compared without spin–orbit coupling, which is strong on Ta, and can change which is lowest.", "r²SCAN+rVV10 can give a metal moments that are too large, or that the real one lacks, and can choose the wrong order."], "caution": "Some of these results are doubtful; see the notes after them.", "structure": {"cell": {"a": 5.735, "c": 24.862}, "sites": [["Ta", "1a", 0, 0, 0], ["Ta", "2g", 0, 0, 0.1275], ["Ta", "2g", 0, 0, 0.3789], ["Ta", "2h", "1/3", "2/3", 0.1255], ["Ta", "2h", "1/3", "2/3", 0.2538], ["Ta", "2h", "1/3", "2/3", 0.3802], ["Ta", "2i", "2/3", "1/3", 0.1264], ["Ta", "2i", "2/3", "1/3", 0.3789], ["S", "6l", 0.3334, 0.0019, 0.5586], ["S", "6l", 0.3333, -0.0006, 0.6851], ["S", "6l", 0.335, 0.0024, 0.1901], ["S", "6l", 0.3349, 0.001, 0.063]], "relaxed_in": "r²SCAN+rVV10", "starting_structure": "a guess, made by putting other elements into another crystal's structure, and relaxing or resizing it with learned potentials"}, "values": {"sites": {"Ta1": {"Vzz_1e21_V_per_m2": -5.73, "asymmetry": 0.0, "isotope": "181Ta", "quadrupole_coupling_size_MHz": 439, "highest_NQR_line_MHz": 94.1}, "Ta2": {"Vzz_1e21_V_per_m2": -8.26, "asymmetry": 0.0, "isotope": "181Ta", "quadrupole_coupling_size_MHz": 633, "highest_NQR_line_MHz": 136}, "Ta3": {"Vzz_1e21_V_per_m2": -8.22, "asymmetry": 0.0, "isotope": "181Ta", "quadrupole_coupling_size_MHz": 630, "highest_NQR_line_MHz": 135}, "Ta4": {"Vzz_1e21_V_per_m2": -8.22, "asymmetry": 0.0, "isotope": "181Ta", "quadrupole_coupling_size_MHz": 630, "highest_NQR_line_MHz": 135}, "Ta5": {"Vzz_1e21_V_per_m2": -9.84, "asymmetry": 0.0, "isotope": "181Ta", "quadrupole_coupling_size_MHz": 754, "highest_NQR_line_MHz": 162}, "Ta6": {"Vzz_1e21_V_per_m2": -11.6, "asymmetry": 0.0, "isotope": "181Ta", "quadrupole_coupling_size_MHz": 892, "highest_NQR_line_MHz": 191}, "Ta7": {"Vzz_1e21_V_per_m2": -7.74, "asymmetry": 0.0, "isotope": "181Ta", "quadrupole_coupling_size_MHz": 593, "highest_NQR_line_MHz": 127}, "Ta8": {"Vzz_1e21_V_per_m2": -8.18, "asymmetry": 0.0, "isotope": "181Ta", "quadrupole_coupling_size_MHz": 627, "highest_NQR_line_MHz": 134}, "S1": {"Vzz_1e21_V_per_m2": -2.92, "asymmetry": 0.38, "Vzz_axis": "along c", "isotope": "33S", "quadrupole_coupling_size_MHz": 4.89, "highest_NQR_line_MHz": 2.5}, "S2": {"Vzz_1e21_V_per_m2": 1.63, "asymmetry": 0.96, "Vzz_axis": "at 23° to its shortest bond (to Ta)", "isotope": "33S", "quadrupole_coupling_size_MHz": 2.73, "highest_NQR_line_MHz": 1.56}, "S3": {"Vzz_1e21_V_per_m2": 2.0, "asymmetry": 0.24, "Vzz_axis": "at 64° to its shortest bond (to Ta)", "isotope": "33S", "quadrupole_coupling_size_MHz": 3.35, "highest_NQR_line_MHz": 1.69}, "S4": {"Vzz_1e21_V_per_m2": 1.92, "asymmetry": 0.45, "Vzz_axis": "at 64° to its shortest bond (to Ta)", "isotope": "33S", "quadrupole_coupling_size_MHz": 3.22, "highest_NQR_line_MHz": 1.66}}}, "ground_state": {"method": "r²SCAN+rVV10", "program": "dft", "energy_above_hull_meV_per_atom": 20, "magnetic_order": "antiferromagnetic", "kind_of_order_is_decided_in_this_method": false}, "notes_on_the_results": {"notes": ["By Löwdin's projections, S1's p orbital along the axis of Vzz holds 1.54 electrons, and the two across it 1.43 each on average; S3's p orbital along the axis of Vzz holds 1.47 electrons, and the two across it 1.52 each on average; S4's p orbital along the axis of Vzz holds 1.46 electrons, and the two across it 1.52 each on average. These counts move charge from anions to cations, so they compare only between sites with like neighbours, and to about 0.03 electron. In our tests an imbalance of under 0.2 electron followed the gradient poorly.", "At Ta1, Ta2, Ta3, Ta4, Ta5, Ta6, Ta7 and Ta8, a coarser mesh of k-points may change the gradient by up to a quarter, or by 0.04 × 10²¹ V/m² where it is small.", "Where the asymmetry is near 1, Vzz's sign and axis say little.", "The remaining notes are on the crystal's structure and ground state.", "The crystal lies 20 meV per atom above another structure of this formula, one built by analogy with a form of Nb₄VS₈, in space group P6_3/mmc.", "The magnetic order is undecided, since the lowest states are too close to rank with confidence."]}, "run_times": {"this_property": ["r²SCAN+rVV10 single point with electric field gradients, 2 runs (78 atoms, spin-polarised): 4.5 min (49 k-points) and 13 min (147 k-points) on 16 vCPUs (Intel Xeon).", "r²SCAN+rVV10 single point (78 atoms, 81 k-points, spin-polarised): 7.3 min on 16 vCPUs (Intel Xeon).", "Together these used 6.6 vCPU-hours."]}}